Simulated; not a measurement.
{"formula": "KCmS2", "space_group": "R-3m", "property": "magnetic ground state among collinear orders", "method": {"name": "r²SCAN+rVV10", "program": "dft", "known_error": "On compounds of Ce, Yb and the actinides in our tests, it told rightly whether a magnet has a net moment or is an antiferromagnet in 29 of 41, and gave moments to 30 of 43 that have no magnetic order."}, "notes": ["The moments are spins alone, and a site's is that within a sphere whose radius is about 0.4 of its atom's shortest bond.", "The values with spin–orbit coupling rest on a further run, with no atom moved and the spins started along c. All the others leave it out.", "Nearly all the compounds of Cm from which the hull is built are copies of like elements' compounds, so a missing competing phase is likelier than usual.", "The gap in r²SCAN+rVV10 is typically 20 to 30% too narrow, by our tests.", "With spin–orbit coupling a gap in r²SCAN+rVV10 is usually too narrow, so it needn't be nearer the real one than the gap without."], "caution": "Some of these results are doubtful; see the notes after them.", "values": {"magnetic_order": "antiferromagnetic", "kind_of_order_is_decided_in_this_method": true, "net_moment_μB_per_formula_unit": 0.0, "site_moments_μB": {"Cm": [6.7, -6.7]}, "with_spin_orbit": {"sizes_of_spin_moments_μB": {"Cm": 6.53}}, "without_it_on_the_same_k_points": {"sizes_of_spin_moments_μB": {"Cm": 6.7}}, "list_of_orders": [{"order": "the ground state's order (spins opposed in 2/3 of the Cm–Cm pairs at 4.11 Å, 2/3 at 7.12 Å and 2/3 at 7.65 Å)", "energy_meV_per_magnetic_atom": -10.3}, {"order": "spins opposed in 2/3 of the Cm–Cm pairs at 4.11 Å, 1/3 at 7.12 Å and 1/3 at 7.65 Å", "energy_meV_per_magnetic_atom": -10.0}, {"order": "spins opposed in 2/3 of the Cm–Cm pairs at 4.11 Å, 2/3 at 7.12 Å and 1/3 at 7.65 Å", "energy_meV_per_magnetic_atom": -9.9}, {"order": "spins opposed in none of the Cm–Cm pairs at 4.11 Å, none at 7.12 Å and all at 7.65 Å", "energy_meV_per_magnetic_atom": -0.1}, {"order": "parallel spins", "energy_meV_per_magnetic_atom": 0}]}, "structure": {"cell": {"a": 4.11, "c": 21.824}, "sites": [["K", "3a", 0, 0, 0], ["Cm", "3b", 0, 0, 0.5], ["S", "6c", 0, 0, 0.236]], "relaxed_in": "r²SCAN+rVV10", "starting_structure": "a calculated one, made by putting other elements into a structure from the Materials Project or the Crystallography Open Database, with its cell estimated from like compounds, by learned potentials and a fit to DFT's volumes"}, "ground_state": {"method": "r²SCAN+rVV10", "program": "dft", "energy_above_hull_meV_per_atom": 0}, "notes_on_the_results": {"notes": ["By their coarse meshes of k-points, the list's energies can be several meV off.", "Spins are opposed in 2/3 of the Cm–Cm pairs at 4.11 Å. The spins form alternating (012) layers, 3.4 Å apart.", "This is the lowest state found from five collinear starts. The list's distances and energies, per Cm, are from rougher runs with fewer k-points, on the structure relaxed from parallel spins. With the full k-points, and relaxed only where that promised a gain, this state lies 9.8 meV per Cm below parallel spins. Relaxing this order promised next to no gain, so its structure is the one to which the parallel start relaxed.", "By our own fit to the orders' energies, the Cm–Cm pairs at 4.11 Å favour opposed spins, yet this order has 1/3 of them parallel. So a non-collinear order, which this search leaves out, may be lower."]}}